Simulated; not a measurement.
{"formula": "Ba2IrO4", "space_group": "I4/mmm", "property": "band gap", "method": {"name": "HSE06, without phonons or spin–orbit coupling", "program": "dft"}, "notes": ["HSE06 exaggerates a metal's splitting of the spins, and can make a half-metal of one that really has no such gap, or no moments.", "The calculation keeps the crystal's symmetry, so it could miss a gap that needs orbitals or charges to order, or atoms to pair.", "Spin–orbit coupling, which is left out, can open a gap in a partly filled 4d or 5d shell.", "An atomic sphere holds only a third to three quarters of a 4d or 5d ion's spin.", "The remaining notes are on the crystal's structure and ground state.", "Without a U, r²SCAN can turn an insulating oxide or halide with moments into a metal.", "The magnetic orders were compared without spin–orbit coupling, which is strong on Ir, and can change which is lowest.", "r²SCAN can give a metal moments that are too large, or that the real one lacks, and can choose the wrong order."], "caution": "Some of these results are doubtful; see the notes after them.", "values": {"band_gap_eV": 0.0, "gap_of_one_spin_eV": 1.03, "sizes_of_the_largest_moments_within_atomic_spheres_μB": {"Ir": 0.48, "O": 0.15}}, "measured": ["Measured on Ba2IrO4 (I4/mmm): band gap 0.11 eV (film, 295 K, optical absorption edge).", "Measured: ordered moment 0.34 μB (for Ir, muon spin rotation)."], "structure": {"cell": {"a": 4.013, "c": 13.364}, "sites": [["Ba", "4e", 0, 0, 0.3547], ["Ir", "2a", 0, 0, 0], ["O", "4c", 0, 0.5, 0], ["O", "4e", 0, 0, 0.1544]], "relaxed_in": "r²SCAN", "starting_structure": "a calculated one from the Materials Project"}, "ground_state": {"method": "r²SCAN", "program": "dft", "energy_above_hull_meV_per_atom": 14, "band_gap_eV": 0.0, "band_gap_with_spin_orbit_eV": 0.0, "magnetic_order": "ferromagnetic", "kind_of_order_is_decided_in_this_method": false}, "notes_on_the_results": {"notes": ["It is a half-metal in HSE06: the majority spin has a gap of 1.03 eV, with the Fermi level about 0.5 eV above the gap's lower edge.", "HSE06's state is the lower of two that were found with the d or f orbitals filled differently, by 19 meV per atom.", "In r²SCAN it isn't a half-metal.", "The remaining notes are on the crystal's structure and ground state.", "The magnetic order is undecided, since the lowest states are too close to rank with confidence.", "Spin–orbit coupling takes the ground state's largest spin moment from 0.41 to 0.21 μB."], "on_the_method": {"known_error": "In our tests HSE06 and r²SCAN disagreed on which magnets are half-metals, as on Co₂MnSi and Co₂FeSi, and we have no test of one spin's gap against measurement."}}, "run_times": {"this_property": ["HSE06 single point with band energies, 2 runs (7 atoms, 147 k-points, bands at 4 k-points, spin-polarised): 83 s to 2.6 min each on 16 vCPUs (Intel Xeon).", "PBEsol+U single point, 4 runs (7 atoms, 32 k-points, spin-polarised): 3 to 10 s each on 4 vCPUs, summing to 24 s.", "PBEsol+U search for the lowest filling of the orbitals (7 atoms, 32 k-points, spin-polarised, light settings): 25 s on 4 vCPUs (AMD EPYC).", "Together these used 67 vCPU-minutes."]}}